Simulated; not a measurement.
{"formula": "NbAs", "space_group": "P-6m2", "property": "Raman spectrum", "method": {"name": "harmonic modes at Γ, from force constants by perturbation theory in r²SCAN", "program": "The DFT code, with our own scripts for the modes and their symmetries", "known_error": "In our tests on 8 metals, half of 23 measured Raman lines were met within 2.1%, but three were 13 to 15% off."}, "notes": ["The lines' areas aren't calculated.", "The k-points can move a metal's low modes far: in our tests a denser mesh raised one by half in one metal, and made a large imaginary one real in another."], "caution": "Some of these results are doubtful; see the notes after them.", "values": {"lines_allowed_by_symmetry": 1, "strongest_line_cm-1": 265, "strongest_line_percent_of_area": null, "strongest_line_efficiency_1e-9_per_cm_per_sr": null, "total_efficiency_1e-9_per_cm_per_sr": null, "lines": [{"frequency_cm-1": 265, "symmetry": "E′", "kinetic_energy_and_motion": "As 55%, Nb 45%"}], "optical_modes_by_where_symmetry_allows_them": {"infrared": "A2″", "Raman and infrared": "E′"}}, "structure": {"cell": {"a": 3.427, "c": 3.461}, "sites": [["Nb", "1a", 0, 0, 0], ["As", "1d", "1/3", "2/3", 0.5]], "relaxed_in": "r²SCAN", "starting_structure": "a calculated one from the Alexandria database"}, "ground_state": {"method": "r²SCAN", "program": "dft", "energy_above_hull_meV_per_atom": 6, "magnetic_order": "none"}, "notes_on_the_results": {"notes": ["In r²SCAN the crystal has no gap, so any laser would be in resonance.", "A separate calculation of its harmonic spectrum, by frozen waves, found no imaginary mode at its own wavevectors.", "The remaining notes are on the crystal's structure and ground state.", "The crystal lies 6 meV per atom above another structure of this formula, a measured one (COD 1537320) in space group I4_1md."]}, "run_times": {"this_property": ["r²SCAN DFPT Γ-point phonons with their ground state (2 atoms, 19×19×19 k-mesh): 1.7 min on 16 vCPUs (AMD EPYC)."]}}